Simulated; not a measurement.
{"formula": "Sr4Nb2O9", "space_group": "P6_3/m", "property": "surface energy and band edges", "of": {"face": "(0 0 0 1)", "termination": "half a plane of Sr, with 3 O at 1.62 Å beneath it as cut"}, "method": {"name": "r²SCAN on a slab, with HSE06 for the band edges that are marked so", "program": "dft", "known_error": "In our tests on ten faces, ionisation energies were on average 0.4 eV off in HSE06 and 0.8 in r²SCAN, and up to 1.1 and 1.7 too low (MgO), and seven faces' affinities 0.3 and 0.4 eV off on average, and up to 0.9 and 1.2; the surface energy is untested."}, "notes": ["The cut leaves half of one plane on each side, and a face that ends in a whole plane can have very different values.", "The cut breaks 10.0 Sr–O (2.47 Å) bonds per nm², for the two new faces together.", "The slab is bare and stoichiometric. A learned potential (PET-OMat) chose its cut and starting positions, from which r²SCAN relaxed it, with its middle held. A reconstruction may have been missed.", "The remaining notes are on the crystal's structure and ground state.", "In a wide-gap oxide of Ti, V, Nb, Ta, Mo or W, the gap in r²SCAN is typically 0 to 15% below the measured edge of absorption, by our tests."], "structure": {"cell": {"a": 5.883, "c": 15.692}, "sites": [["Sr", "2a", 0, 0, 0.25], ["Sr", "2b", 0, 0, 0], ["Sr", "4f", "1/3", "2/3", 0.1389], ["Nb", "4f", "1/3", "2/3", 0.6542], ["O", "6h", 0.448, 0.0374, 0.25], ["O", "12i", 0.0826, 0.3501, 0.6032]], "relaxed_in": "r²SCAN", "starting_structure": "a calculated one from the Materials Project", "slab": {"atoms": 120, "thickness_A": 31.4, "surface_cell": {"a": 5.88, "b": 10.19, "gamma": 90.0}}}, "values": {"surface_energy_J_per_m2": 0.8, "ionisation_energy_eV": 3.89, "electron_affinity_eV": -0.45, "ionisation_energy_hse06_eV": 4.62, "electron_affinity_hse06_eV": -0.79, "tensile_surface_stress_averaged_over_directions_N_per_m": -0.3, "outer_atoms_move_out_from_slab_middle_A": {"Sr": -0.29}}, "ground_state": {"method": "r²SCAN", "program": "dft", "energy_above_hull_meV_per_atom": 0, "magnetic_order": "none"}, "notes_on_the_results": {"notes": ["The slab's lowest empty level lies 1.1 eV below the crystal's conduction band. It isn't counted as a state of the face, since it is bound by under 0.7 eV, if at all, and so probably spreads into the vacuum.", "The remaining notes are on the crystal's structure and ground state.", "The crystal's relaxation began in space group P-1 with 30 atoms in the primitive cell, and ended within 0.03 Å of the higher symmetry of space group P6_3/m."]}, "run_times": {"this_property": ["The learned potential PET-OMat, first guess at the structure, which DFT may not use (30 atoms): 10 s on 4 vCPUs (AMD EPYC).", "The learned potential PET-OMat, screening and relaxations of candidate slabs, 5 runs: from 4.0 min (at most 128 atoms, 1 face) to 9.8 min (at most 200 atoms, 3 faces) on 16 vCPUs, summing to 32 min.", "r²SCAN relaxation in a fixed cell (60 atoms, 6 k-points, cell with vacuum, 7 steps): 26 s on 16 vCPUs (AMD EPYC).", "r²SCAN single point, 3 runs: from 29 s (30 atoms, 40 k-points) to 83 s (60 atoms, 16 k-points) on 4 vCPUs (Intel Xeon 6975P-C), summing to 2.9 min.", "r²SCAN relaxation in a fixed cell, 6 runs (cell with vacuum): from 57 s (90 atoms, 3 k-points, 9 steps) to 2.3 min (150 atoms, 3 k-points, 13 steps) on 16 vCPUs (AMD EPYC), summing to 9.0 min.", "r²SCAN single point, 13 runs: from 11 s (30 atoms, 40 k-points) to 16 min (150 atoms, 40 k-points, cell with vacuum) on 16 vCPUs (AMD EPYC), summing to 30 min.", "r²SCAN single point with band energies, 4 runs: from 11 s (30 atoms, 24 k-points, bands at 1 k-point) to 4.1 min (150 atoms, 8 k-points, bands at 14 k-points, cell with vacuum) on 16 vCPUs (AMD EPYC), summing to 9.5 min.", "r²SCAN single point with band energies (30 atoms, 16 k-points, bands at 1 k-point): 16 s on 4 vCPUs (AMD EPYC).", "HSE06 single point with band energies (30 atoms, 16 k-points, bands at 1 k-point): 27 s on 16 vCPUs (AMD EPYC).", "HSE06 single point, 2 runs (cell with vacuum): 80 s (60 atoms, 6 k-points) and 91 s (90 atoms, 3 k-points) on 16 vCPUs (AMD EPYC).", "Together these used 23 vCPU-hours.", "These runs were for 5 cuts of its faces together."]}}